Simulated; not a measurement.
{"formula": "Tl2Fe(SeO3)2", "space_group": "C2/m", "property": "altermagnetism and spin splitting", "method": {"name": "r²SCAN+U+rVV10 (U = 2.5 eV on Fe)", "program": "dft", "known_error": "Its classing of a given order agreed with a second analysis for all 137 antiferromagnets in our tests, so it is as sure as the calculated order and structure."}, "notes": ["These values belong to the calculated collinear order, which may well not be the real one, and another order would have others.", "In the calculated order, spins are opposed in half of the Fe–Fe pairs at 5.33 Å and in all at 5.80 Å. The real crystal's pattern can be another.", "The values leave out spin–orbit coupling.", "The remaining notes are on the crystal's structure and ground state.", "In our tests on oxides, the gap in r²SCAN with a U missed measured ones by 0.5 eV on average, and was about as often too wide as too narrow.", "r²SCAN+U+rVV10 can choose the wrong magnetic order, or give one to a crystal that really has none."], "structure": {"cell": {"a": 8.949, "b": 5.798, "c": 7.035, "beta": 108.53}, "sites": [["Tl", "4i", 0.207, 0, 0.6383], ["Fe", "2a", 0, 0, 0], ["Se", "4i", 0.3996, 0, 0.2313], ["O", "4i", 0.2446, 0, 0.0195], ["O", "8j", 0.0165, 0.2712, 0.2146]], "relaxed_in": "r²SCAN+U+rVV10 (U = 2.5 eV on Fe)", "starting_structure": "a calculated one from the Alexandria database"}, "values": {"is_altermagnet": false, "largest_spin_moment_within_a_sphere_μB": 3.52}, "ground_state": {"method": "r²SCAN+U+rVV10", "program": "dft", "energy_above_hull_meV_per_atom": 72, "magnetic_order": "antiferromagnetic"}, "notes_on_the_results": {"notes": ["It isn't an altermagnet, since a translation takes one spin's atoms to the other's, which makes the two spins' bands the same at every k-point. None of the orders that were searched is one."]}}